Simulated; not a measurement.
{"property": "core-level binding energies and their shifts (XPS)", "surface": "bare Co(0001)", "species": "What this step leaves on the surface.", "step": "Further dissociation, on bare Co(0001): first SiMe₃(NMe₂) dissociates at its bond to NMe₂; and in this step the fragment gives Me to the face", "equation": "SiMe₃* → SiMe₂* + Me*", "notation": "A star marks what is bound to the surface. Me is methyl and NMe₂ is dimethylamido.", "molecules": ["SiMe₃(NMe₂), (dimethylamino)trimethylsilane (DMATMS)"], "structure_from": "r²SCAN+rVV10 in our DFT code relaxed it, after a search with a learned potential. In that functional the step's energy is -0.10 eV, where a negative one is downhill. That doesn't show that the step occurs, and the product may have lower forms.", "series": ["Core levels after a step on several surfaces: first SiMe₃(NMe₂) dissociates at its bond to NMe₂; and in this step the fragment gives Me to the face, changing the surface"], "slab": "The slab was cut from the bulk crystal, with 4 atomic layers. The lowest 2 are held at the bulk's places. Here its cell has 64 Co, Si, 5 C, 15 H and N in all, on 0.84 nm², which makes 1.19 of the added species per nm².", "definition": "A binding energy is the energy that takes one electron out of that atom's core shell, with the other electrons relaxed and the nuclei held, as in the main line of an X-ray photoelectron spectrum (XPS). It counts from the Fermi level. For a shift from a gas, the clean face's work function is added. A shift is this line less the other, so that a positive one is a higher binding energy. Its initial-state part is the change in the depth of the shell's Kohn–Sham level without a hole, and its final-state part is the rest, which is negative where the hole is better screened. Satellites, multiplets and vibrations are left out.", "method": "Plane-wave PAW DFT in VASP 6.6.1, in r²SCAN, RPBE and PBEsol, all on that one structure, with a cutoff of 450 eV, real-space projectors, Gaussian smearing of 0.15 eV, a shifted 3×3 mesh, and the Coulomb kernel cut off across the vacuum. The PAW files are Co, Si_GW, C, H and N_GW. Each energy is the difference of two self-consistent total energies, with and without the hole (ΔSCF). The hole is spherical and has no spin, and the rest of the core is frozen. The runs are spin-polarised, with a free moment. The electron goes to the Fermi level. Our own classical correction, for a charge and its mirror image with the calculated dipole, takes out the repulsion of the hole's periodic images. Charges are Bader's, from critic2, and count the hole's own. They're only a rough guide to a shift, since a hole makes its atom's basin swell, and the border between two atoms of one element moves easily. So a species' gain of Bader electrons overstates what the hole draws from the slab, most of all where its atom is bonded to the surface. A bond here is a distance within about 0.4 Å of the sum of two covalent radii. For H that is 0.3 Å, so a line's fragment may be named without an H that bridges to the surface.", "scale": "The calculation gives only differences, so each functional is made to match one measured line of each element, which no shift depends on: Si 2p3/2 at 107.1 eV in SiH4 gas (our estimate from the 107.3 eV that Ozaki et al., 2016 give for Si 2p, which we take for the doublet's centre); N 1s at 405.52 eV in NH3 gas (as given by Jana and Herbert, 2023); C 1s at 290.84 eV in CH4 gas (as given by Wang and Chong, 2025); Co 2p3/2 at 778.06 eV from the Fermi level in CoTe₂ (as given by Shelke et al., 2025).", "known_errors": "Our lab check was on faces of metals, clean and with atoms or small molecules. r²SCAN missed 19 measured shifts of the substrate's own top atoms by 0.07 eV on average, or 20% of their mean size (RPBE by 0.06 eV and PBEsol by 0.06 eV), and by 0.1 at most, and had the right sign in 15 of the 15 of 0.2 eV or more. It missed 34 binding energies by 0.20 eV on average, or 0.05% (RPBE by 0.26 eV and PBEsol by 0.27 eV), and by 0.7 at most. In a change of those from one species or surface to another it missed by 0.29 eV, or 23% of the changes' mean size. That met our own marks. It had no case like this one, with such a species on this sort of substrate, so these values' errors may be larger. The scale of Co is set in a metallic crystal, and carries over to other materials less well. On such scales r²SCAN's binding energies of gases were off from measurements by -0.1 to +0.1 eV for Sn, -1.2 to -0.3 eV for Ti, -1.1 to -0.3 eV for Cr, +0.3 to +0.4 eV for Fe and +0.2 to +0.9 eV for Co (at most 0.3%), and no other element was tested. A distance between such a line and another element's has that error too, and shifts between like compounds should be surer. On the molecules by which we chose the PAW files, r²SCAN's shifts differed on average from those of all-electron PySCF, whose whole core relaxes, by 0.18 eV for Si (7%; 6 molecules; 0.11 eV in the final-state part alone), 0.04 eV for N (1%; 8 molecules; 0.02 eV in the final-state part alone), 0.05 eV for C (1%; 10 molecules; 0.03 eV in the final-state part alone) and 0.04 eV for Co (5%; 2 molecules; 0.17 eV in the final-state part alone). In tests on Al, Cu or Ru, a line moved by 0.02 eV on average and 0.07 at most with the holes twice as far apart, at the same coverage (6 holes, in PBEsol); by 0.01 eV on average and 0.02 at most with a finer k-mesh (6 holes, in PBEsol); by 0.04 eV on average and 0.14 at most with a cutoff of 600 eV and exact projectors (6 holes, in r²SCAN). At the top of a tall species the holes' distance moved one by 0.11 eV. No thicker slab of a metal was tested. No shift of a surface species from a free molecule was checked against measurements, and such a one also has the error of the face's vacuum level. The lines are for this coverage, and include the field of the species in the other cells. In three PBEsol tests outside metals, a quarter of the coverage moved a line by 0.14 to 0.37 eV, or 14 to 27% of the species' change to the vacuum level. A line also depends on its structure: bonds 0.02 Å shorter moved one molecule's Hf 4f by 0.22 eV.", "substrate": {"about": "Its own lines are of a hole in a supercell of 36 atoms of the bulk crystal, at the slab's calculated lattice. The scales' crystals have lattices of their own, so even a pure metal's line can differ a little from the one that sets its scale.", "binding_energy_eV": {"Co 2p3/2": {"r²SCAN": 778.42, "RPBE": 778.29, "PBEsol": 778.35}}, "clean_face's_work_function_eV": {"r²SCAN": 5.01, "RPBE": 4.78, "PBEsol": 5.1}, "work_function_with_the_species_in_r²SCAN_eV": 3.69}, "lines": [{"line": "Si 2p3/2", "atom": "Si1", "which_is": "Si in C2H6Si, bonded to 2 C, and to 2 Co of the surface", "atoms_like_it_with_itself": 1, "bond_lengths_ang": {"C": [1.89, 1.9], "surface Co": [2.28, 2.29]}, "height_over_the_clean_face's_outermost_heavy_atom_ang": 1.9, "binding_energy_eV": {"r²SCAN": 99.07, "RPBE": 99.18, "PBEsol": 99.3}, "shifts": [{"from": "free SiMe3(NMe2)'s Si bonded to N and 3 C", "eV": {"r²SCAN": -1.77, "RPBE": -1.83, "PBEsol": -1.46}, "initial-state_part_in_r²SCAN_eV": 1.64, "final-state_part_in_r²SCAN_eV": -3.41}], "in_r²SCAN": {"bader_charge_without_and_with_the_hole_e": [1.6, 0.59], "species'_gain_of_bader_electrons_with_the_hole": 1.43, "correction_for_the_hole's_images_already_included_eV": 0.0}}, {"line": "N 1s", "atom": "N2", "which_is": "N in C2H6N, bonded to 2 C, and to 2 Co of the surface", "atoms_like_it_with_itself": 1, "bond_lengths_ang": {"C": [1.46, 1.47], "surface Co": [1.99, 2.02]}, "height_over_the_clean_face's_outermost_heavy_atom_ang": 1.8, "binding_energy_eV": {"r²SCAN": 397.93, "RPBE": 398.02, "PBEsol": 398.19}, "shifts": [{"from": "free SiMe3(NMe2)'s N bonded to 2 C and Si", "eV": {"r²SCAN": -0.79, "RPBE": -0.89, "PBEsol": -0.59}, "initial-state_part_in_r²SCAN_eV": 2.33, "final-state_part_in_r²SCAN_eV": -3.12}], "in_r²SCAN": {"bader_charge_without_and_with_the_hole_e": [-1.12, -1.16], "species'_gain_of_bader_electrons_with_the_hole": 0.67, "correction_for_the_hole's_images_already_included_eV": -0.02}}, {"line": "C 1s", "atom": "C3", "which_is": "C in CH3, bonded to 3 H, and to 3 Co of the surface", "atoms_like_it_with_itself": 1, "bond_lengths_ang": {"H": [1.11, 1.11, 1.11], "surface Co": [2.17, 2.17, 2.17]}, "height_over_the_clean_face's_outermost_heavy_atom_ang": 1.7, "binding_energy_eV": {"r²SCAN": 283.9, "RPBE": 283.98, "PBEsol": 284.03}, "shifts": [{"from": "free SiMe3(NMe2)'s C bonded to 3 H and Si", "eV": {"r²SCAN": -0.76, "RPBE": -0.89, "PBEsol": -0.6}, "initial-state_part_in_r²SCAN_eV": 2.45, "final-state_part_in_r²SCAN_eV": -3.21}], "in_r²SCAN": {"bader_charge_without_and_with_the_hole_e": [-0.53, -1.23], "species'_gain_of_bader_electrons_with_the_hole": 0.7, "correction_for_the_hole's_images_already_included_eV": -0.01}}, {"line": "C 1s", "atom": "C4", "which_is": "C in C2H6N, bonded to 3 H and N", "atoms_like_it_with_itself": 2, "bond_lengths_ang": {"H": [1.1, 1.1, 1.1], "N": [1.47]}, "height_over_the_clean_face's_outermost_heavy_atom_ang": 2.6, "binding_energy_eV": {"r²SCAN": 285.13, "RPBE": 285.1, "PBEsol": 285.07}, "shifts": [{"from": "free SiMe3(NMe2)'s C bonded to 3 H and N", "eV": {"r²SCAN": -1.02, "RPBE": -1.2, "PBEsol": -0.97}, "initial-state_part_in_r²SCAN_eV": 1.51, "final-state_part_in_r²SCAN_eV": -2.53}], "in_r²SCAN": {"bader_charge_without_and_with_the_hole_e": [0.38, -0.77], "species'_gain_of_bader_electrons_with_the_hole": 0.6, "correction_for_the_hole's_images_already_included_eV": -0.04}}, {"line": "C 1s", "atom": "C5", "which_is": "C in C2H6Si, bonded to 3 H and Si", "atoms_like_it_with_itself": 2, "bond_lengths_ang": {"H": [1.09, 1.1, 1.1], "Si": [1.89]}, "height_over_the_clean_face's_outermost_heavy_atom_ang": 3.2, "binding_energy_eV": {"r²SCAN": 283.82, "RPBE": 283.84, "PBEsol": 283.84}, "shifts": [{"from": "free SiMe3(NMe2)'s C bonded to 3 H and Si", "eV": {"r²SCAN": -0.84, "RPBE": -1.03, "PBEsol": -0.79}, "initial-state_part_in_r²SCAN_eV": 1.48, "final-state_part_in_r²SCAN_eV": -2.32}], "in_r²SCAN": {"bader_charge_without_and_with_the_hole_e": [-0.66, -1.37], "species'_gain_of_bader_electrons_with_the_hole": 0.82, "correction_for_the_hole's_images_already_included_eV": -0.07}}, {"line": "Co 2p3/2", "atom": "Co6", "which_is": "surface Co bonded to 9 Co, and to C of the species", "atoms_like_it_with_itself": 3, "bond_lengths_ang": {"Co": "2.42 to 2.49", "species C": [2.17]}, "height_over_the_clean_face's_outermost_heavy_atom_ang": 0.0, "doubt": "The atom has a moment, so its measured line is split by the hole's spin, and this is only about the mean of those parts.", "binding_energy_eV": {"r²SCAN": 778.34, "RPBE": 778.15, "PBEsol": 778.2}, "shifts": [{"from": "the substrate's own line", "eV": {"r²SCAN": -0.08, "RPBE": -0.14, "PBEsol": -0.15}, "initial-state_part_in_r²SCAN_eV": -0.12, "final-state_part_in_r²SCAN_eV": 0.04}], "in_r²SCAN": {"bader_charge_without_and_with_the_hole_e": [0.1, -0.01], "moment_without_and_with_the_hole_muB": [1.79, 0.47], "correction_for_the_hole's_images_already_included_eV": 0.0}}, {"line": "Co 2p3/2", "atom": "Co7", "which_is": "surface Co bonded to 9 Co, and to N of the species", "atoms_like_it_with_itself": 2, "bond_lengths_ang": {"Co": "2.45 to 2.56", "species N": [2.02]}, "height_over_the_clean_face's_outermost_heavy_atom_ang": 0.2, "doubt": "The atom has a moment, so its measured line is split by the hole's spin, and this is only about the mean of those parts.", "binding_energy_eV": {"r²SCAN": 778.38, "RPBE": 778.19, "PBEsol": 778.24}, "shifts": [{"from": "the substrate's own line", "eV": {"r²SCAN": -0.03, "RPBE": -0.11, "PBEsol": -0.11}, "initial-state_part_in_r²SCAN_eV": -0.05, "final-state_part_in_r²SCAN_eV": 0.02}], "in_r²SCAN": {"bader_charge_without_and_with_the_hole_e": [0.21, 0.07], "moment_without_and_with_the_hole_muB": [1.88, 0.53], "correction_for_the_hole's_images_already_included_eV": 0.0}}, {"line": "Co 2p3/2", "atom": "Co8", "which_is": "surface Co bonded to 9 Co, and to Si of the species", "atoms_like_it_with_itself": 2, "bond_lengths_ang": {"Co": "2.41 to 2.51", "species Si": [2.29]}, "height_over_the_clean_face's_outermost_heavy_atom_ang": 0.0, "doubt": "The atom has a moment, so its measured line is split by the hole's spin, and this is only about the mean of those parts.", "binding_energy_eV": {"r²SCAN": 778.36, "RPBE": 778.22, "PBEsol": 778.25}, "shifts": [{"from": "the substrate's own line", "eV": {"r²SCAN": -0.05, "RPBE": -0.07, "PBEsol": -0.1}, "initial-state_part_in_r²SCAN_eV": -0.15, "final-state_part_in_r²SCAN_eV": 0.1}], "in_r²SCAN": {"bader_charge_without_and_with_the_hole_e": [-0.24, -0.29], "moment_without_and_with_the_hole_muB": [1.55, 0.33], "correction_for_the_hole's_images_already_included_eV": 0.0}}], "agreement_of_the_functionals": {"shifts_whose_sign_they_agree_on": 5, "shifts_whose_sign_they_disagree_on": 0, "other_shifts_within_0.1_eV_of_zero_in_one_or_more": 3, "their_mean_span": "0.20 eV, or 30% of the shifts' mean size"}, "clean_face's_top_atoms'_binding_energies_in_r²SCAN_eV": ["Co bonded to 9 Co, 0.0 Å deep: 778.28", "Co bonded to 12 Co, 1.9 Å deep: 778.47"], "structure": {"about": "In Å, with z along the outward normal. The atoms with lines are numbered, and the rest of the species and the slab's nearest atoms follow.", "cell_ang": [[9.853, 0.0, 0.0], [-4.927, 8.533, 0.0], [0.0, 0.0, 20.0]], "atoms": ["Si1 0.00 0.00 0.00", "N2 4.46 -1.04 -0.17", "C3 4.37 3.95 -0.25", "C4 4.46 -2.21 0.71", "C5 1.07 0.93 1.25", "Co6 3.13 3.24 -1.88", "Co7 3.15 -1.05 -1.71", "Co8 -0.57 1.12 -1.91", "H 5.26 3.44 0.17", "H 4.38 4.97 0.19", "H 3.49 3.44 0.18", "H 1.91 1.45 0.79", "H 1.45 0.25 2.02", "H 0.44 1.68 1.75", "C -1.26 -0.83 1.15", "H -0.75 -1.53 1.82", "H -2.04 -1.39 0.62", "H -1.74 -0.06 1.76", "C 4.57 0.13 0.70", "H 4.40 -3.16 0.15", "H 3.59 -2.19 1.38", "H 5.38 -2.25 1.31", "H 4.49 1.07 0.14", "H 5.54 0.15 1.22", "H 3.77 0.13 1.46", "Co 5.60 -1.06 -1.80", "Co 5.62 3.24 -1.88", "Co 4.38 5.38 -1.88", "Co 4.37 1.13 -1.97", "Co 4.37 -3.22 -1.97", "Co 0.71 -1.04 -1.90", "Co -1.79 1.81 -3.87", "Co 4.37 3.94 -3.83", "Co -0.54 -0.32 -3.86", "Co 1.92 3.94 -3.87", "Co 0.68 1.80 -3.87", "Co -3.01 1.11 -1.96", "Co -1.79 3.22 -1.95", "Co 3.13 1.81 -3.85", "Co 0.68 3.22 -1.96", "Co 1.92 -3.15 -1.96", "Co 1.91 5.38 -1.98", "Co -1.79 -1.02 -1.93", "Co 1.89 1.09 -1.94", "Co 4.38 -0.34 -3.81", "Co 3.14 -2.43 -3.84", "Co 1.93 -0.33 -3.84", "Co -3.03 -0.33 -3.85", "Co 3.16 6.08 -3.85"]}, "run_times": ["the ground state of a slab in VASP, in PBEsol and then RPBE and then r²SCAN (86 atoms): 3,347 s on 16 vCPUs (AMD EPYC).", "a core hole of a slab in VASP, in PBEsol and then RPBE and then r²SCAN, 8 runs (86 atoms): 4,050 to 5,512 s each on 16 vCPUs (AMD EPYC, Intel Xeon)."]}